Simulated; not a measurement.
{"formula": "Y6AsN2S2", "space_group": "C2/m", "property": "plasma frequency and Fermi velocity", "method": {"name": "r²SCAN", "program": "The DFT code and BoltzTraP2 26.3.1", "known_error": "In our tests on 28 metals, its plasma frequencies missed the measured ones by 13% in the median and were mostly too high, most of all in the magnets Fe and FeSn, at 1.7 and 2.6 times the measured."}, "notes": ["BoltzTraP2 interpolated the bands from 784 irreducible k-points. The sums over the Fermi surface are at 300 K, without spin–orbit coupling. The plasma frequency is Drude's, unscreened. All electrons are taken to have one mean free path λ, which isn't calculated. Correlations that make electrons heavier are left out."], "values": {"plasma_frequency_eV": 2.98, "rms_fermi_velocity_1e5_m_per_s": 4.26, "resistivity_times_mean_free_path_1e-16_ohm_m2": 25.7, "lowest_plasma_frequency_eV": 2.46, "highest_plasma_frequency_eV": 3.45, "resistivity_times_mean_free_path_along_best_axis_1e-16_ohm_m2": 20.3, "resistivity_times_mean_free_path_along_worst_axis_1e-16_ohm_m2": 32.4}, "structure": {"cell": {"a": 6.423, "b": 11.3, "c": 6.553, "beta": 109.03}, "sites": [["Y", "4i", 0.2265, 0, 0.7124], ["Y", "8j", 0.2464, 0.1791, 0.2785], ["As", "2a", 0, 0, 0], ["N", "4h", 0, 0.1646, 0.5], ["S", "4g", 0, 0.3389, 0]], "relaxed_in": "r²SCAN", "starting_structure": "a calculated one from the Alexandria database"}, "ground_state": {"method": "r²SCAN", "program": "dft", "energy_above_hull_meV_per_atom": 87, "magnetic_order": "none"}, "notes_on_the_results": {"notes": ["The plasma frequency is 3.45 eV at 7° from [10−1], 2.94 at 9° from [101] and 2.46 along b, with a root mean square of 2.98. On their own k-mesh, these sums have 0.38 states per eV and atom at the Fermi level.", "The resistivity times λ is 20.3 × 10⁻¹⁶ Ω m² at 6° from [10−1], 27.1 at 7° from [101] and 32.4 along b, with a harmonic mean of 25.7."]}, "run_times": {"this_property": ["r²SCAN single point with band energies, 5 runs (11 atoms, 6×6×6 k-mesh): from 12 s (bands at 110 k-points) to 31 s (bands at 784 k-points) on 16 vCPUs (AMD EPYC), summing to 89 s.", "BoltzTraP2, band interpolation and Boltzmann transport, 3 runs (11 atoms, 4 bands): from 3 s (110 irreducible k-points) to 5 s (784 irreducible k-points) on 4 vCPUs (AMD EPYC), summing to 11 s.", "Together these used 24 vCPU-minutes."]}}